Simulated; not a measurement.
{"formula": "SrSeF", "space_group": "Immm", "property": "electric field gradients and quadrupole couplings", "method": {"name": "r²SCAN", "program": "dft", "known_error": "In our tests on 74 crystals, 83 quadrupole couplings of various elements lay typically 10% from the measured ones, and within 25% four times in five, though small ones can be far off."}, "notes": ["The gradients are for atoms at rest. Vzz is the tensor's principal value of largest size. A coupling is the size of eQVzz/h, for the isotope's tabulated quadrupole moment Q (Stone, IAEA, INDC(NDS)-0833, 2021)."], "caution": "Some of these results are doubtful; see the notes after them.", "structure": {"cell": {"a": 4.136, "b": 5.139, "c": 12.513}, "sites": [["Sr", "4i", 0, 0, 0.3383], ["Se", "4g", 0, 0.2296, 0], ["F", "4j", 0.5, 0, 0.2319]], "relaxed_in": "r²SCAN", "starting_structure": "a calculated one from the Alexandria database"}, "values": {"sites": {"Sr": {"Vzz_1e21_V_per_m2": -5.53, "asymmetry": 0.03, "Vzz_axis": "along a", "isotope": "87Sr", "quadrupole_coupling_size_MHz": 40.8, "highest_NQR_line_MHz": 6.8}, "Se": {"Vzz_1e21_V_per_m2": 58.4, "asymmetry": 0.02}, "F": {"Vzz_1e21_V_per_m2": 1.93, "asymmetry": 0.99}}}, "ground_state": {"method": "r²SCAN", "program": "dft", "energy_above_hull_meV_per_atom": 111, "magnetic_order": "none"}, "notes_on_the_results": {"notes": ["At Se and F, a coarser mesh of k-points may change the gradient by up to a quarter, or by 0.04 × 10²¹ V/m² where it is small.", "Where the asymmetry is near 1, Vzz's sign and axis say little.", "The remaining notes are on the crystal's structure and ground state.", "The ground state's bands, in r²SCAN, touch or overlap only slightly, and that functional can close a real gap."]}, "run_times": {"this_property": ["r²SCAN single point with electric field gradients, 2 runs (6 atoms): 8 s (1,536 k-points) and 13 s (3,000 k-points) on 16 vCPUs (AMD EPYC)."]}}